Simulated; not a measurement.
{"fragment": "CH3CCHC(CH3)O", "formula": "C5H7O", "face": "CoSi₂(110)", "about": "Part of a network of reactions for the thermal atomic layer deposition of CoSi2 on itself. The slab was cut from the crystal at rev-vdW-DF2's lattice (a = 5.349 Å), and is 7.6 Å thick, with its lowest 60% of atoms held and Co and Si outermost. In rev-vdW-DF2 its surface energy is 16% above that of the lowest face that was tried, (111), at chemical potentials midway between those of the film's equilibria with its two neighbouring solids. In rev-vdW-DF2's tests of this slab with Cl, CO and an adatom, a finer k-mesh than the energies' moved an energy of adsorption by up to 0.03 eV (1.8%), a wider cell (where the site was the same) by 0.02 eV (1.3%), and more held layers by 0.03 eV (1.8%), where the percentages are of those energies' mean size.", "method": "Plane-wave PAW DFT. rev-vdW-DF2 made the structures and vibrations, from starts that learned potentials proposed, and r²SCAN+rVV10, optB88-vdW and RPBE are single points on those structures. optB88-vdW is close kin to rev-vdW-DF2, so their agreement shows little, and RPBE has no dispersion, so it binds large fragments too weakly. A star marks what is adsorbed. Each fragment is alone in its cell on a clean face, where a film that grows is crowded and rough. Energies are electronic, with no zero-point energy unless they say so. The slab is Co30Si60, with its lowest 54 atoms held, in a cell of 1.21 nm² by 25 Å, with a dipole correction. Its k-mesh is 2×2 shifted for structures and 3×3 shifted for energies, which are extrapolated from a Gaussian smearing of 0.2 eV. Each energy had a search for lower electronic states. rev-vdW-DF2's also tested for a magnet, and the other methods have spin only where it found one. Free molecules and solids were relaxed in rev-vdW-DF2 too, in cells and meshes of their own, and each method has one cutoff for them and the slab. Atoms count as bonded within 1.22 times the sum of their covalent radii plus 0.1 Å, and hollows of different stacking aren't told apart. Wavenumbers are with the slab held still, so by the reduced mass the stretch of a bond to one of its atoms is too low, by up to about half where that atom is much the lighter.", "search": "The learned potential PET-MAD relaxed 112 starts, which were made by docking it at random sites. It then tried 96 changes to the lowest. Another learned potential relaxed 144 more starts. DFT relaxed 5 of the proposed structures.", "known_errors": ["Against 9 binding energies of H, O and small molecules on Ru, Rh and Ir, derived from measurements, the mean absolute error was 0.33 eV (29% of the mean size) in rev-vdW-DF2, 0.49 (43%) in r²SCAN+rVV10, 0.33 (29%) in optB88-vdW and 0.29 (25%) in RPBE. In rev-vdW-DF2, all of them were too strong. RPBE's error is mostly that of NH₃ and two alkanes, which it binds too weakly or not at all. In rev-vdW-DF2, 7 differences between them of over 0.2 eV (0.61 on average) were 25% off, and 100% had the right sign. So rev-vdW-DF2 missed our pass mark (0.2 eV and 25%, with differences under 50% off and 85% right in sign). Trends between faces are barely tested. No measured case had a halogen, a precursor or a large ligand, or was on Mo or a compound.", "A random 75 early fragments were searched again, about three times as hard and from another seed. In rev-vdW-DF2 that found a state over 0.1 eV lower (3% of a mean formation energy) in 6 of them, by at most 0.8 eV. The larger ones among them had had about 50 to 65 starts on PET-MAD, where later ones have 112."], "first_starts_that_became_something_else_on_PET-MAD": {"cyclo[C(CH3)(O)C(CH3)CH]*": 2, "CH3CCHCCH3* + O*": 1}, "formation_energy_eV": {"reaction": "5 CH4(g) + H2O(g) → CH3CCHC(CH3)O* + 7.5 H2(g)", "rev-vdW-DF2": 3.66, "r²SCAN+rVV10": 3.98, "optB88-vdW": 3.57, "RPBE": 5.63, "range": "2.06 eV, 49% of their mean size (0.41 eV without RPBE)", "signs": "agree"}, "in_rev-vdW-DF2": {"bonded": "C to 1 Co and 1 Si; C to 1 Co; O to 1 Si", "bonds_to_the_slab_Å": {"C5–Si(s)": [1.88], "C5–Co(s)": [2.1], "C6–Co(s)": [2.12], "O13–Si(s)": [1.74]}, "own_bonds_Å": {"C1–C5": 1.51, "C5–C6": 1.44, "C6–C8": 1.4, "C8–C9": 1.49, "C8–O13": 1.35}, "bader_charge_e": -1.45, "bader_charges_e": {"C1": 0.02, "C5": -0.77, "C6": -0.1, "C8": 0.56, "C9": 0.02, "O13": -1.34}, "work_function_eV": {"clean": 5.09, "with_it": 4.34}, "d_band_centre_of_the_bonded_atoms_when_clean_eV": -1.17, "largest_move_of_a_slab_atom_Å": 0.37, "poses_and_their_eV_above_it_on_the_structures_mesh": [["C to 1 Co and 1 Si; C to 1 Co; O to 1 Si", 0.0], ["C to 1 Co and 1 Si (×2); C to 1 Si; O to 1 Si", 0.14], ["C to 1 Co and 1 Si; C to 1 Co; C to 1 Si; O to 1 Si", 0.19], ["C to 2 Si; O to 1 Co and 1 Si", 0.24], ["C to 1 Co and 1 Si (×2); C to 1 Si; O to 1 Co and 1 Si", 0.39]], "structure_Å": "C1 0.00 0.00 2.40; H2 0.10 -0.78 3.18; H3 -0.22 0.96 2.91; H4 -0.87 -0.26 1.79; C5 1.29 0.07 1.62; C6 2.28 0.91 2.24; H7 1.87 1.61 2.98; C8 3.68 0.98 2.17; C9 4.44 1.92 3.03; H10 3.79 2.64 3.55; H11 5.00 1.33 3.78; H12 5.19 2.47 2.44; O13 4.47 0.12 1.50; Co(s) 2.03 1.42 0.20; Si(s) 1.62 -1.02 0.12; Si(s) 3.95 -0.28 -0.11"}, "run_times": ["a search for a fragment's poses with the learned potential PET-MAD (103 atoms): 871 s on 16 vCPUs (Intel Xeon).", "relaxations with a learned potential, and not DFT (103 atoms): 22 s on one shared H100.", "rev-vdW-DF2 relaxation of a slab, 6 runs (90 to 103 atoms): 25 to 235 s each on 16 vCPUs (AMD EPYC, Intel Xeon).", "rev-vdW-DF2 single point on a slab, with a search for lower electronic states, 3 runs (90 to 103 atoms): 59 to 587 s each on 16 vCPUs (AMD EPYC, Intel Xeon).", "r²SCAN+rVV10 single point on a slab, with a search for lower electronic states, 2 runs (90 to 103 atoms): 132 to 229 s each on 16 vCPUs (AMD EPYC).", "optB88-vdW single point on a slab, with a search for lower electronic states, 2 runs (90 to 103 atoms): 55 to 154 s each on 16 vCPUs (AMD EPYC, Intel Xeon).", "RPBE single point on a slab, with a search for lower electronic states, 2 runs (90 to 103 atoms): 38 to 88 s each on 16 vCPUs (AMD EPYC, Intel Xeon).", "rev-vdW-DF2 force constants of an adsorbate by finite differences in the DFT code, 3 runs (103 atoms): 687 to 1,322 s each on 16 vCPUs (AMD EPYC, Intel Xeon)."]}